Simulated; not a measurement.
{"material": "amorphous As₃₂Ge₃₁Te₃₇", "family": "infrared chalcogenide glasses", "design": {"base": "As", "second": "Ge", "second_percent": 31, "third": "Te", "third_percent": 37, "fourth": null, "fourth_percent": 0}, "nominal_atomic_percent": {"As": 32.0, "Ge": 31.0, "Te": 37.0}, "method": "One cell of this glass, which learned potentials quenched from the melt and DFT then relaxed. One cell's values scatter about the glass's. The melts were cooled under a load, which was chosen to bring six trial glasses near their measured densities. So fast a quench leaves more disorder than a real glass has, and the composition may really crystallise or unmix. VASP then calculated the cells in r²SCAN+rVV10 at one k-point, without spin. A cell counts as relaxed if no force is over 0.15 eV/Å. A learned potential proposes how the ions follow a strain or a field, and directions in which it slides are pinned. That can leave one cell's modulus a fifth too high. The moduli are Voigt's averages, an upper bound. Neighbours are counted within 0.4 Å of the sum of their covalent radii but not across four-membered rings, and their means are over the atoms. The mean bond length averages each kind of bond's median. The formation energy is from the elements' crystals and molecules, whose runs had their own cutoff and k-meshes, with no correction. The electrons' responses are plain r²SCAN's. The spectrum is of independent electrons on a finer mesh, with the empty bands raised by HSE06's shift. Tauc's line is fitted where α is 100,000 to 400,000 per cm. The index is at 1550 nm, from that spectrum alone. The index leaves out the defects' absorption, below the Tauc gap or under 0.25 eV in r²SCAN. A nearly gapless cell's index can be a fifth from the others'.", "check_against_measurements": {"summary": "Against measurements on chalcogenide films and glasses, this method's mean error, and its root-mean-square error in a change, were: density 3% low and 4% (32 cases, and 1 with no value); Young's modulus 14% low and 20% (32 cases); index 7% high and 11% (18 cases); dielectric constant κ 4% high and 24% (8 cases, and 2 with no value); Tauc gap 22% low and 29% (27 cases). Over amorphous materials of all sorts, they were 1% high and 2% for 50 bond lengths, and 1% high and 13% for 53 coordination numbers. Between like materials the Tauc gap did no better than predicting no change. There were too few cases to judge dielectric constant κ. No formation energy or thermal conductivity was compared.", "properties": {"density": {"bar": "met", "least_change_taken_as_resolved": "10%"}, "Young's modulus": {"bar": "missed, with an error in a change of 20%, against a bar of 13% and 44% for predicting no change", "least_change_taken_as_resolved": "22%"}, "refractive index": {"bar": "missed, with an error in a change of 11%, against a bar of 3.5% and 22% for predicting no change", "least_change_taken_as_resolved": "13%"}, "mean bond length": {"bar": "missed, with an error in a change of 2.7% among films, against a bar of 2% and 22% for predicting no change", "least_change_taken_as_resolved": "4%"}, "mean coordination number": {"bar": "missed, with an error in a change of 13% (15% among films), against a bar of 10% and 69% for predicting no change", "least_change_taken_as_resolved": "17%"}}, "failed": {"Tauc gap, between like materials": "an error in a change of 29%, against a bar of 9% and 24% for predicting no change"}}, "atoms_in_the_cell": {"As": 32, "Ge": 31, "Te": 37}, "density_g_per_cm3": 5.156, "youngs_modulus_gpa": 26.37, "mean_coordination": 2.94, "mean_bond_length_angstrom": 2.565, "formation_energy_ev_per_atom": 0.07, "bulk_modulus_gpa": 22.685, "shear_modulus_gpa": 10.094, "failures": [], "structure_from_the_learned_potential": {"cubic_cell_side_angstrom": 14.474, "positions_angstrom": {"As": [[2.143, 8.546, 4.823], [6.105, 10.528, 0.903], [14.125, 7.972, 9.495], [3.424, 9.902, 3.221], [0.707, 4.422, 2.681], [0.128, 2.804, 9.876], [6.302, 4.424, 3.658], [8.983, 12.418, 8.655], [8.438, 0.684, 6.215], [7.204, 11.544, 4.46], [7.353, 11.119, 10.009], [11.199, 11.652, 9.624], [9.232, 3.851, 12.225], [13.133, 7.272, 5.4], [4.471, 4.888, 7.224], [13.023, 0.189, 7.487], [1.835, 12.734, 6.049], [10.668, 9.352, 8.842], [13.242, 1.042, 0.798], [13.963, 11.211, 3.619], [11.4, 4.355, 3.25], [9.88, 2.332, 1.008], [6.63, 12.58, 2.277], [0.145, 11.046, 6.92], [10.802, 7.827, 4.762], [9.15, 10.471, 7.135], [8.062, 7.076, 11.295], [13.945, 6.149, 11.19], [9.893, 5.515, 4.785], [13.516, 7.666, 1.722], [2.638, 6.289, 3.93], [5.502, 6.81, 8.416]], "Ge": [[4.924, 4.746, 1.667], [2.085, 7.646, 9.456], [6.529, 5.408, 10.104], [3.859, 11.506, 6.802], [5.116, 10.316, 4.983], [2.183, 3.611, 13.935], [1.124, 11.293, 9.144], [1.913, 11.769, 3.734], [0.22, 0.036, 13.501], [3.161, 6.8, 11.56], [7.421, 12.552, 11.99], [0.091, 2.582, 4.194], [9.122, 4.652, 0.394], [12.183, 3.008, 9.954], [7.129, 7.402, 13.705], [4.329, 11.869, 14.3], [10.177, 5.834, 11.253], [14.301, 0.387, 9.587], [6.148, 8.031, 5.124], [4.812, 5.945, 5.024], [8.963, 9.375, 10.668], [14.35, 8.757, 3.799], [8.374, 5.618, 2.842], [6.621, 13.663, 5.632], [0.976, 12.399, 0.014], [13.304, 5.854, 3.37], [8.526, 0.637, 14.396], [8.02, 11.241, 13.96], [6.548, 1.909, 2.896], [12.491, 12.269, 7.544], [14.419, 3.86, 7.528]], "Te": [[12.177, 2.782, 5.194], [2.876, 13.342, 1.665], [7.532, 8.131, 2.932], [9.139, 12.803, 1.313], [4.244, 4.497, 11.108], [1.108, 6.848, 13.157], [10.928, 11.594, 5.577], [13.284, 11.449, 1.106], [7.693, 7.312, 7.094], [14.04, 3.574, 0.409], [3.605, 6.951, 1.572], [2.27, 1.285, 12.639], [10.004, 9.767, 13.096], [11.992, 7.041, 12.701], [6.525, 4.727, 14.04], [5.435, 13.217, 7.901], [11.431, 5.342, 9.004], [14.042, 10.183, 10.914], [10.866, 1.17, 8.606], [2.357, 10.492, 13.365], [4.966, 8.487, 12.413], [4.823, 0.64, 4.405], [9.035, 1.448, 3.597], [5.063, 13.508, 12.326], [11.055, 8.479, 2.2], [7.803, 3.163, 9.658], [6.717, 2.448, 6.999], [2.108, 13.639, 9.613], [9.165, 14.454, 11.942], [0.091, 0.311, 2.949], [11.498, 2.648, 12.459], [5.987, 1.088, 0.388], [1.722, 2.359, 6.17], [3.4, 9.948, 8.987], [2.0, 5.891, 7.504], [3.345, 2.696, 1.766], [13.038, 13.767, 11.642]]}}, "structure_relaxed_by_dft": {"cubic_cell_side_angstrom": 14.451, "positions_angstrom": {"As": [[2.147, 8.605, 4.842], [6.133, 10.567, 0.915], [14.089, 8.068, 9.405], [3.462, 9.907, 3.224], [0.813, 4.495, 2.739], [0.079, 2.811, 10.005], [6.278, 4.389, 3.913], [8.916, 12.26, 8.414], [8.46, 0.819, 6.127], [7.262, 11.596, 4.489], [7.324, 10.991, 9.843], [11.124, 11.652, 9.5], [9.088, 3.693, 12.209], [13.135, 7.271, 5.403], [4.422, 5.029, 7.247], [13.027, 0.215, 7.479], [1.832, 12.692, 6.053], [10.761, 9.282, 8.781], [13.256, 1.081, 0.824], [13.945, 11.23, 3.669], [11.355, 4.312, 3.342], [9.913, 2.308, 0.847], [6.712, 12.639, 2.272], [0.17, 10.983, 6.907], [10.817, 7.826, 4.821], [9.271, 10.287, 6.951], [8.034, 7.009, 11.286], [13.815, 6.159, 11.046], [9.875, 5.525, 4.894], [13.46, 7.676, 1.711], [2.665, 6.337, 3.989], [5.461, 6.895, 8.496]], "Ge": [[4.972, 4.761, 1.85], [2.094, 7.714, 9.458], [6.546, 5.393, 10.044], [3.878, 11.492, 6.822], [5.157, 10.397, 4.975], [2.284, 3.609, 13.939], [1.076, 11.326, 9.167], [1.934, 11.755, 3.7], [0.238, 14.448, 13.493], [3.195, 6.789, 11.533], [7.319, 12.456, 11.82], [0.222, 2.642, 4.273], [9.144, 4.7, 0.37], [12.064, 2.971, 10.044], [7.133, 7.323, 13.74], [4.295, 11.827, 14.294], [10.092, 5.686, 11.281], [14.187, 0.415, 9.639], [6.169, 8.143, 5.161], [4.874, 6.059, 5.062], [8.948, 9.283, 10.55], [14.327, 8.776, 3.783], [8.293, 5.598, 2.936], [6.631, 13.731, 5.604], [0.917, 12.332, 0.098], [13.27, 5.85, 3.367], [8.541, 0.597, 14.215], [7.993, 11.244, 13.859], [6.535, 1.929, 2.515], [12.505, 12.256, 7.478], [14.443, 3.807, 7.647]], "Te": [[12.303, 2.885, 5.318], [2.806, 13.398, 1.684], [7.577, 8.169, 2.984], [9.205, 12.767, 1.228], [4.289, 4.467, 11.1], [1.069, 6.748, 13.037], [11.001, 11.624, 5.459], [13.139, 11.499, 1.18], [7.656, 7.493, 7.227], [14.091, 3.586, 0.462], [3.524, 6.931, 1.58], [2.327, 1.238, 12.678], [9.92, 9.679, 13.004], [11.932, 6.901, 12.712], [6.497, 4.656, 14.118], [5.323, 13.362, 7.856], [11.301, 5.311, 8.988], [13.894, 10.236, 10.892], [10.823, 1.135, 8.56], [2.267, 10.294, 13.631], [4.918, 8.467, 12.567], [4.873, 0.532, 4.156], [9.018, 1.29, 3.46], [4.769, 12.817, 11.915], [11.027, 8.488, 2.236], [7.809, 3.166, 9.521], [6.791, 2.71, 6.729], [2.039, 13.681, 9.577], [9.049, 14.4, 11.728], [0.007, 0.347, 3.047], [11.385, 2.598, 12.619], [6.012, 0.689, 0.089], [1.807, 2.316, 6.293], [3.425, 10.054, 9.128], [1.948, 5.962, 7.513], [3.414, 2.694, 1.768], [12.954, 13.691, 11.677]]}}, "run_times": ["melt and quench on a learned NEP in LAMMPS, and an anneal on PET-MAD-S 1.6, 6 runs (100 atoms): 1,640 to 2,035 s each on 4 vCPUs (AMD EPYC).", "r²SCAN+rVV10 relaxation in VASP, 6 runs (100 atoms): 422 to 1,493 s each on 16 vCPUs (AMD EPYC, Intel Xeon).", "r²SCAN response to a field in VASP, 3 runs (100 atoms): 2,763 to 4,295 s each on 16 vCPUs (AMD EPYC).", "r²SCAN+rVV10 force constants in VASP, 3 runs (100 atoms): 408 to 641 s each on 16 vCPUs (AMD EPYC, Intel Xeon).", "r²SCAN+rVV10 elastic constants in VASP, 6 runs (100 atoms): 597 to 1,539 s each on 16 vCPUs (AMD EPYC).", "HSE06 levels in VASP, 4 runs (100 atoms): 154 to 267 s each on 16 vCPUs (AMD EPYC, Intel Xeon).", "r²SCAN optical spectrum in VASP, 4 runs (100 atoms): 530 to 701 s each on 16 vCPUs (AMD EPYC).", "r²SCAN response to a field in VASP, with no result: 6,997 s on 16 vCPUs (AMD EPYC)."]}